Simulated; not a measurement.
{"formula": "Th2N2Se", "space_group": "P6_3/mmc", "property": "effective masses", "method": {"name": "r²SCAN without spin–orbit coupling or phonons, as the bare bands' conductivity masses, averaged over each edge's carriers at 300 K", "program": "The DFT code and BoltzTraP2 26.3.1", "known_error": "We have no test on the bands of thorium, whose masses depend strongly on the functional."}, "notes": ["A carrier's mass is the harmonic mean over directions.", "The distance to the next band is the least at one k-point, among the states within 0.1 eV of the edge.", "In reality an actinide's 5f bands are much changed by spin–orbit coupling and by correlation, which are left out, so the figures for any edge that is made of them are only a rough guide.", "The remaining notes are on the crystal's structure and ground state.", "The gap in r²SCAN is typically 20 to 30% too narrow, by our tests.", "With spin–orbit coupling a gap in r²SCAN is usually too narrow, so it needn't be nearer the real one than the gap without."], "values": {"electron_mass_mₑ": 0.62, "electron_masses_by_direction_mₑ": {"in the ab plane": 0.58, "along c": 0.71}, "electron_density_of_states_mass_mₑ": 0.59, "effective_density_of_conduction_states_at_300_K_per_cm3": 1.1e+19, "conduction_bottom_at": "Γ", "distance_to_the_next_conduction_band_eV": 0.28, "hole_mass_mₑ": 0.97, "hole_masses_by_direction_mₑ": {"in the ab plane": 0.66, "along c": 20}, "hole_density_of_states_mass_mₑ": 2.4, "effective_density_of_valence_states_at_300_K_per_cm3": 9.6e+19, "valence_top_at": "K", "distance_to_the_next_valence_band_eV": 0.0}, "structure": {"cell": {"a": 4.032, "c": 14.525}, "sites": [["Th", "4f", "1/3", "2/3", 0.1009], ["N", "4f", "1/3", "2/3", 0.5629], ["Se", "2b", 0, 0, 0.25]], "relaxed_in": "r²SCAN", "starting_structure": "a calculated one from the Alexandria database"}, "ground_state": {"method": "r²SCAN", "program": "dft", "energy_above_hull_meV_per_atom": 13, "magnetic_order": "none"}, "notes_on_the_results": {"notes": ["The remaining notes are on the crystal's structure and ground state.", "The crystal lies 13 meV per atom above another structure of this formula, one from the Materials Project in space group P-3m1."]}, "run_times": {"this_property": ["r²SCAN single point with band energies, 2 runs (10 atoms, 72 k-points): 10 s (bands at 28 k-points) and 10 s (bands at 20 k-points) on 4 vCPUs (Intel Xeon).", "r²SCAN single point with band energies, 4 runs (10 atoms, 72 k-points): from 10 s (bands at 114 k-points) to 20 s (bands at 320 k-points) on 16 vCPUs (Intel Xeon), summing to 55 s.", "BoltzTraP2, band interpolation and Boltzmann transport (10 atoms, 5 bands, 243 irreducible k-points): 16 s on 4 vCPUs (AMD EPYC).", "Together these used 17 vCPU-minutes."]}}